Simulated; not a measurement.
{"formula": "SrGa2Si2", "space_group": "P-3m1", "property": "band gap", "method": {"name": "HSE06, without phonons or spin–orbit coupling", "program": "dft", "known_error": "In our tests HSE06 closed several narrow gaps, of up to 0.3 eV, and an optical one of 0.75 eV. A zero can also be false where the real crystal has a lower symmetry."}, "structure": {"cell": {"a": 4.182, "c": 7.406}, "sites": [["Sr", "1a", 0, 0, 0], ["Ga", "2d", "1/3", "2/3", 0.3607], ["Si", "2d", "1/3", "2/3", 0.719]], "relaxed_in": "r²SCAN", "starting_structure": "a calculated one from the Alexandria database"}, "values": {"band_gap_eV": 0.0}, "ground_state": {"method": "r²SCAN", "program": "dft", "energy_above_hull_meV_per_atom": 114, "band_gap_eV": 0.0, "magnetic_order": "none"}, "run_times": {"this_property": ["HSE06 single point with band energies (5 atoms, 196 k-points, bands at 6 k-points): 15 s on 16 vCPUs (AMD EPYC)."]}}